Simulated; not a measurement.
{"material": "amorphous Zn₄₉Ga₃₂Sn₁₉ oxide", "family": "amorphous oxide semiconductors", "design": {"base": "Zn", "second": "Ga", "second_percent": 32, "third": "Sn", "third_percent": 19, "fourth": null, "fourth_percent": 0}, "nominal_atomic_percent": {"Ga": 13.62, "O": 57.45, "Sn": 8.09, "Zn": 20.85}, "method": "One cell of this glass, which learned potentials quenched from the melt and DFT then relaxed. One cell's values scatter about the glass's. Springs kept the hot anions from pairing. So fast a quench leaves more disorder than a real glass has, and the composition may really crystallise or unmix. VASP then calculated the cells in r²SCAN+rVV10 at one k-point, without spin. A cell counts as relaxed if no force is over 0.15 eV/Å. A learned potential proposes how the ions follow a strain or a field, and directions in which it slides are pinned. That can leave one cell's modulus a fifth too high. The moduli are Voigt's averages, an upper bound. Neighbours are counted within 1.32 times the cation's usual distance to its three nearest anions, and their means are over the cations. The mean bond length averages each kind of bond's median. The formation energy is from the elements' crystals and molecules, whose runs had their own cutoff and k-meshes, with no correction. The electrons' responses are plain r²SCAN's. The spectrum is of independent electrons on a finer mesh, with the empty bands raised by HSE06's shift. Tauc's line is fitted where α is 30,000 to 200,000 per cm, and no gap is given where it ends well below the cells' lowest transitions. The index is at 633 nm, from ε∞ in a finite field, with that spectrum's dispersion.", "check_against_measurements": {"summary": "Against measurements on dense films and bulk glasses of oxides and oxynitrides, this method's mean error, and its root-mean-square error in a change, were: density 1% low and 5% (45 cases); Young's modulus 18% low and 21% (29 cases); index 1% high and 3% (34 cases); dielectric constant κ 3% low and 37% (76 cases); Tauc gap 13% low and 23% (31 cases, and 1 with no value). Over amorphous materials of all sorts, they were 1% high and 2% for 50 bond lengths, and 1% high and 13% for 53 coordination numbers. No formation energy or thermal conductivity was compared.", "properties": {"density": {"bar": "met", "least_change_taken_as_resolved": "12%"}, "Young's modulus": {"bar": "missed, with an error in a change of 21% (23% among films), against a bar of 11% and 64% for predicting no change", "least_change_taken_as_resolved": "26%"}, "refractive index": {"bar": "missed, with an error in a change of 4.1% among films, against a bar of 3.5% and 19% for predicting no change", "least_change_taken_as_resolved": "7%"}, "dielectric constant κ": {"bar": "missed, with an error in a change of 37% (45% among films), against a bar of 15% and 90% for predicting no change", "least_change_taken_as_resolved": "57%"}, "mean bond length": {"bar": "missed, with an error in a change of 2.7% among films, against a bar of 2% and 22% for predicting no change", "least_change_taken_as_resolved": "4%"}, "mean coordination number": {"bar": "missed, with an error in a change of 13% (15% among films), against a bar of 10% and 69% for predicting no change", "least_change_taken_as_resolved": "17%"}}}, "atoms_in_the_cell": {"Ga": 12, "O": 57, "Sn": 9, "Zn": 21}, "density_g_per_cm3": 5.652, "youngs_modulus_gpa": 104.84, "mean_coordination": 4.643, "mean_bond_length_angstrom": 1.981, "formation_energy_ev_per_atom": -1.736, "bulk_modulus_gpa": 106.035, "shear_modulus_gpa": 39.26, "failures": [], "structure_from_the_learned_potential": {"cubic_cell_side_angstrom": 10.729, "positions_angstrom": {"Ga": [[5.678, 1.388, 9.816], [9.022, 5.281, 6.867], [6.759, 3.088, 1.663], [0.89, 0.229, 1.605], [4.72, 6.793, 0.069], [0.383, 1.363, 4.861], [3.593, 8.957, 2.101], [3.901, 1.429, 1.636], [0.501, 3.507, 8.371], [6.306, 9.181, 10.592], [9.746, 9.443, 3.54], [1.388, 4.423, 3.947]], "O": [[7.753, 7.259, 3.944], [6.204, 10.434, 9.243], [5.82, 7.418, 9.35], [9.338, 9.714, 8.665], [0.544, 4.22, 10.279], [8.157, 10.288, 3.38], [0.279, 10.471, 6.217], [7.867, 8.221, 10.693], [0.575, 2.419, 6.646], [4.179, 0.797, 10.685], [0.88, 8.008, 7.388], [8.357, 2.205, 2.143], [0.013, 5.122, 7.574], [9.879, 5.137, 2.279], [8.491, 5.266, 9.936], [5.095, 5.266, 7.688], [7.48, 1.33, 7.099], [5.51, 8.002, 6.315], [0.788, 6.123, 4.461], [2.336, 4.261, 5.486], [7.969, 3.891, 7.395], [2.269, 1.456, 4.662], [3.4, 0.608, 6.947], [3.202, 8.695, 8.523], [5.021, 2.724, 2.28], [3.362, 6.198, 9.592], [10.232, 8.257, 4.899], [6.932, 2.527, 10.624], [8.084, 9.528, 6.2], [5.813, 0.282, 4.738], [3.676, 3.669, 0.128], [0.276, 3.017, 3.609], [2.387, 3.457, 8.196], [10.104, 10.712, 0.525], [0.285, 7.319, 10.512], [5.164, 8.319, 3.154], [5.182, 2.633, 8.594], [4.797, 5.762, 4.099], [6.626, 10.504, 1.222], [0.23, 0.081, 3.318], [9.119, 4.993, 5.0], [2.375, 4.624, 2.405], [5.412, 5.735, 1.315], [2.853, 9.158, 5.315], [1.992, 1.734, 1.451], [2.452, 7.689, 2.763], [4.543, 8.609, 0.495], [7.246, 4.351, 2.934], [9.158, 1.875, 4.941], [1.453, 10.598, 8.941], [10.064, 8.073, 2.327], [2.044, 9.641, 1.015], [3.164, 6.616, 6.393], [9.823, 2.355, 8.904], [8.551, 7.053, 7.237], [4.074, 10.671, 2.733], [4.624, 3.01, 5.924]], "Sn": [[4.045, 4.207, 9.004], [9.026, 3.481, 3.545], [4.478, 7.237, 7.811], [6.149, 10.019, 3.098], [2.058, 9.859, 7.129], [2.713, 2.442, 6.381], [9.852, 8.844, 6.877], [9.621, 6.55, 3.702], [1.853, 3.62, 0.814]], "Zn": [[8.157, 3.477, 9.39], [7.274, 7.767, 5.754], [3.018, 10.141, 10.0], [4.348, 4.604, 2.576], [7.527, 10.333, 7.929], [9.657, 8.814, 10.493], [9.196, 2.278, 6.927], [4.33, 4.899, 5.722], [1.089, 7.814, 1.454], [1.418, 5.838, 6.471], [4.277, 7.593, 4.817], [6.215, 2.777, 6.924], [10.45, 0.559, 9.238], [1.641, 7.438, 9.138], [7.673, 0.572, 5.264], [8.469, 0.456, 1.464], [9.95, 5.579, 0.342], [3.83, 0.208, 4.91], [7.708, 6.831, 9.286], [6.413, 6.213, 3.015], [1.594, 7.946, 4.519]]}}, "structure_relaxed_by_dft": {"cubic_cell_side_angstrom": 10.718, "positions_angstrom": {"Ga": [[5.66, 1.369, 9.8], [9.01, 5.278, 6.862], [6.758, 3.093, 1.662], [0.886, 0.226, 1.604], [4.712, 6.771, 0.07], [0.389, 1.362, 4.859], [3.586, 8.937, 2.103], [3.889, 1.437, 1.638], [0.504, 3.504, 8.368], [6.297, 9.153, 10.572], [9.722, 9.441, 3.532], [1.399, 4.427, 3.962]], "O": [[7.751, 7.272, 3.918], [6.173, 10.401, 9.216], [5.82, 7.404, 9.339], [9.318, 9.699, 8.653], [0.541, 4.227, 10.269], [8.141, 10.299, 3.362], [0.288, 10.455, 6.207], [7.865, 8.195, 10.688], [0.577, 2.406, 6.636], [4.159, 0.786, 10.676], [0.877, 7.988, 7.376], [8.385, 2.228, 2.109], [0.016, 5.122, 7.57], [9.888, 5.132, 2.274], [8.466, 5.256, 9.92], [5.082, 5.256, 7.693], [7.479, 1.327, 7.108], [5.506, 8.001, 6.307], [0.786, 6.127, 4.47], [2.345, 4.262, 5.506], [7.953, 3.883, 7.385], [2.283, 1.467, 4.649], [3.408, 0.605, 6.946], [3.204, 8.683, 8.515], [5.029, 2.712, 2.299], [3.336, 6.183, 9.592], [10.215, 8.253, 4.893], [6.918, 2.508, 10.612], [8.079, 9.523, 6.172], [5.812, 0.28, 4.731], [3.652, 3.651, 0.155], [0.286, 3.014, 3.606], [2.391, 3.433, 8.198], [10.09, 10.696, 0.519], [0.283, 7.303, 10.494], [5.176, 8.296, 3.145], [5.175, 2.638, 8.591], [4.794, 5.762, 4.104], [6.614, 10.496, 1.203], [0.24, 0.077, 3.328], [9.107, 4.999, 4.991], [2.383, 4.633, 2.417], [5.425, 5.705, 1.308], [2.854, 9.152, 5.299], [1.98, 1.737, 1.459], [2.45, 7.659, 2.769], [4.529, 8.588, 0.493], [7.245, 4.357, 2.941], [9.136, 1.89, 4.932], [1.451, 10.585, 8.927], [10.058, 8.068, 2.317], [2.038, 9.617, 1.019], [3.164, 6.621, 6.391], [9.81, 2.354, 8.905], [8.538, 7.058, 7.236], [4.071, 10.655, 2.732], [4.636, 2.994, 5.904]], "Sn": [[4.033, 4.196, 9.019], [9.028, 3.485, 3.538], [4.48, 7.231, 7.802], [6.142, 10.012, 3.084], [2.067, 9.842, 7.122], [2.726, 2.436, 6.376], [9.84, 8.839, 6.871], [9.615, 6.548, 3.692], [1.823, 3.625, 0.843]], "Zn": [[8.125, 3.465, 9.381], [7.262, 7.766, 5.727], [3.015, 10.112, 9.99], [4.352, 4.594, 2.587], [7.489, 10.3, 7.898], [9.651, 8.805, 10.483], [9.195, 2.268, 6.925], [4.335, 4.893, 5.727], [1.094, 7.794, 1.444], [1.411, 5.86, 6.467], [4.253, 7.589, 4.81], [6.218, 2.781, 6.924], [10.433, 0.558, 9.226], [1.639, 7.403, 9.123], [7.66, 0.59, 5.256], [8.449, 0.47, 1.436], [9.925, 5.577, 0.335], [3.841, 0.218, 4.901], [7.72, 6.833, 9.24], [6.398, 6.226, 3.011], [1.566, 7.974, 4.5]]}}, "run_times": ["melt and quench on the learned potential PET-MAD-S 1.6 (with VASP's single points, to correct its pressure), 6 runs (99 to 101 atoms): 2,161 to 5,108 s each on 16 vCPUs (AMD EPYC, Intel Xeon).", "r²SCAN+rVV10 relaxation in VASP, 6 runs (99 to 101 atoms): 687 to 3,327 s each on 16 vCPUs (AMD EPYC).", "r²SCAN response to a field in VASP, 4 runs (101 atoms): 1,305 to 5,316 s each on 16 vCPUs (AMD EPYC, Intel Xeon).", "r²SCAN+rVV10 force constants in VASP, 4 runs (101 atoms): 1,849 to 2,366 s each on 16 vCPUs (AMD EPYC).", "r²SCAN+rVV10 elastic constants in VASP, 6 runs (99 to 101 atoms): 2,654 to 6,814 s each on 16 vCPUs (AMD EPYC, Intel Xeon).", "HSE06 levels in VASP, 4 runs (101 atoms): 375 to 441 s each on 16 vCPUs (AMD EPYC).", "r²SCAN optical spectrum in VASP, 4 runs (101 atoms): 1,317 to 2,447 s each on 16 vCPUs (AMD EPYC, Intel Xeon)."]}